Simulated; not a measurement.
{"material": "amorphous Al₀.₇Ga₀.₃O₁.₂₉N₀.₁₄ on 4H-SiC", "family": "amorphous insulators on GaN and silicon carbide", "design": {"channel": "4H-SiC", "host": "Al", "guest": "Ga", "share": 0.3, "nitrogen": 0.1}, "what": "band alignment of amorphous Al₀.₇Ga₀.₃O₁.₂₉N₀.₁₄ on 4H-SiC(0001)", "method": "The line-up is the mean of 10 stacks in r²SCAN, and the insulator's edges are the median of 6 vibrating cells in dielectric-dependent PBE0. All were quenched with the learned potential PET-MAD. The channel's edges are HSE06's, with spin–orbit coupling. The code is our DFT code, but for the channel's lattice and spin–orbit shift and the permittivity, which are VASP's. The interfaces are abrupt, with no interlayer. A stack has a gap if r²SCAN gives it over 0.3 eV at its one k-point. The others are averaged in, and the barriers are unsound if they are the majority. The optical permittivity is from r²SCAN in VASP.", "check_against_measurements": {"summary": "Barriers for holes were compared with 18 photoemission values from three groups, mostly of simple oxides on GaN. A change of insulator within one group's values was 0.63 eV off, against 1.03 eV for predicting no change, but among the metal oxides alone it was hardly better than predicting no change. Barriers for electrons failed the same check (1.6 eV off, no better than no change), and oxynitrides, the interface's own dipole and the other properties are unchecked.", "properties": {"barrier for holes": {"bar": "missed, with an error in a change of 0.63 eV, where 0.5 was allowed and predicting no change gives 1.03", "least_change_taken_as_resolved": "0.65 eV"}}, "failed": {"barrier for electrons": "an error in a change of 1.63 eV, against a bar of 0.50 and 1.60 for predicting no change"}}, "known_limit": "Against 12 measured cases on GaN and SiC, ten of this method's conduction edges were within about 0.8 eV, as often high as low. MgO's was about 3 eV too low, and that of an oxide of Al and Ti 1.5 eV too high. So a change in the barrier for electrons between insulators was no better than predicting none.", "caveats": ["By our own rule, a cell is partly crystallised if its cations' strongest Bragg peak is over half a perfect crystal's. Glassy ones have 0.15 to 0.4 of it, and some lie between.", "The hybrid's gaps of these glasses can miss those of real films by about 2 eV either way. Silica's is 9.9 eV against a measured 8.9 (Afanas'ev and Stesmans, 2000), and MgO's barriers on GaN are 2.3 eV for holes and 0.1 for electrons, against a measured 1.2 and 2.8 (Supardan and colleagues, 2019)."], "against_photoemission": "This very pair wasn't compared. In the check's Al₂O₃ on 4H-SiC, the insulator's conduction edge over the channel's valence edge is 0.82 eV below one group's measured value, and the barrier for holes is 0.71 eV above one group's measured value. Nitrogen moves the valence edge, and this design may miss by another amount.", "percent_of_stacks_with_a_gap": 100.0, "channel_gap_ev": 3.137, "values": {"electron_barrier_ev": 0.062, "hole_barrier_ev": 2.309, "insulator_gap_ev": 5.508}, "standard_errors_of_sampling": {"electron_barrier_ev": 0.092, "hole_barrier_ev": 0.148, "insulator_gap_ev": 0.125}, "partly_crystallised_but_counted_with_the_rest": {"stacks": "1 of 10", "cells_of_the_glass": "0 of 6"}, "definitions": "The barrier for holes is the channel's valence edge less the insulator's, and that for electrons is the insulator's conduction edge less the channel's. By our own rule, the glass's valence edge passes over one filled level for every 20 anions, which in oxides usually puts it 0.2 to 0.7 eV under the highest, and with nitrogen can put it further. Its conduction edge passes over up to as many empty levels that are spread over fewer than ten atoms.", "run_times": ["r²SCAN and HSE06 on the channel's crystal in our DFT code (8 atoms): 8 s on 16 vCPUs (Intel Xeon).", "melt, quench and vibrations of the glass with PET-MAD, 6 runs (124 atoms): 2,344 to 2,467 s each on 4 vCPUs (AMD EPYC).", "r²SCAN relaxation of the glass in our DFT code, 6 runs (124 atoms): 138 to 359 s each on 16 vCPUs (AMD EPYC).", "levels of the glass in our DFT code, once with HSE06 and twice with dielectric-dependent PBE0, 6 runs (124 atoms): 211 to 644 s each on 16 vCPUs (AMD EPYC, Intel Xeon).", "melt and quench of the insulator on the channel with PET-MAD, 10 runs (301 atoms): 764 to 3,378 s each on 16 vCPUs (AMD EPYC, Intel Xeon).", "r²SCAN relaxation of the stack in our DFT code, 10 runs (397 atoms): 157 to 573 s each on 16 vCPUs (AMD EPYC, Intel Xeon)."]}